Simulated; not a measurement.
{"formula": "Y8CSe3S4", "space_group": "R-3m", "property": "relaxed structure and formation energy", "method": {"name": "r²SCAN", "program": "dft", "known_error": "On compounds other than oxides and halides in our tests, it missed measured formation enthalpies by 0.06 eV per atom and volumes by 1.6% on average. Its competing phases and elements may have used any of our builds. Put on one zero, their energies agreed within 0.13 meV per atom in nine of ten, but about one magnetic run in fifty ended in another state."}, "notes": ["A learned potential took the relaxation's first steps, and DFT finished it. No distortion of lower symmetry was looked for, except any that an order of spins or orbitals brings, so the crystal may be unstable against one.", "The hull is built from a list of measured and predicted phases of these elements, in the same method. Most of those were relaxed by a learned potential and then loosely by DFT, which in a few left the potential's cell as it was.", "In our tests the cohesive energies of 22 transition metals missed by 0.4 eV per atom on average, and a compound carries its elements' errors in proportion.", "The states at the Fermi level are averaged over about 0.1 eV.", "A label such as Y1 counts that element's sites, in the structure's order.", "The formation energy is relative to hcp Y (ferromagnetic in r²SCAN, unlike the real metal; the moments lower that metal by about 40 meV per Y atom), graphite, trigonal Se and orthorhombic S₈.", "Our list of phases has no other structure of this formula, so none was compared."], "values": {"formation_energy_eV_per_atom": -2.001, "energy_above_hull_meV_per_atom": 26, "cohesive_energy_eV_per_atom": 5.75, "band_gap_eV": 0.0, "states_at_fermi_level_per_eV_per_atom": 0.4, "unenhanced_sommerfeld_coefficient_mJ_per_K2_per_mol_of_atoms": 0.95, "density_g_per_cm3": 5.19, "volume_Å3_per_atom": 21.75, "magnetic_order": "none", "dimensions_of_bonding": 3, "is_polar": false, "nearest_neighbours_Å": {"Y–C": 2.55, "Y–S": 2.72, "Y–Se": 2.86}, "neighbours": {"Y1": "3 S at 2.72 Å and 3 Se at 2.87 Å [YS₃Se₃ octahedron, angles 87 to 94°]", "Y2": "1 C at 2.55 Å, 3 S (2 at 2.75 and 1 at 3.03 Å), 2 Se at 2.86 Å and 5 Y (2 at 3.54, 2 at 3.67 and 1 at 3.75 Å) [YCS₃Se₂ octahedron, uneven bonds, angles 84 to 96°]", "C": "6 Y at 2.55 Å", "Se": "6 Y (4 at 2.86 and 2 at 2.87 Å)", "S1": "6 Y at 3.03 Å", "S2": "6 Y (2 at 2.72 and 4 at 2.75 Å)"}, "lowest_mixture_of_other_formulas": [{"formula": "Y6CSe3S2", "space_group": "C2/m", "share_of_atoms": 0.625, "formation_energy_eV_per_atom": -1.947, "structure_is_from": "Alexandria"}, {"formula": "Y4SeS3", "space_group": "P6_3/mmc", "share_of_atoms": 0.25, "formation_energy_eV_per_atom": -2.21, "structure_is_from": "Alexandria"}, {"formula": "Y6CS5", "space_group": "C2/m", "share_of_atoms": 0.125, "formation_energy_eV_per_atom": -2.061, "structure_is_from": "Alexandria"}], "energy_above_that_mixture_meV_per_atom": 26}, "structure": {"cell": {"a": 7.93, "c": 19.172}, "sites": [["Y", "6c", 0, 0, 0.2431], ["Y", "18h", 0.149, 0.851, 0.0795], ["C", "3a", 0, 0, 0], ["Se", "9e", 0.5, 0, 0], ["S", "3b", 0, 0, 0.5], ["S", "9d", 0.5, 0, 0.5]], "relaxed_in": "r²SCAN", "before_relaxation": {"source": "a calculated one from the Alexandria database", "space_group": "R-3m", "cell": {"a": 7.961, "c": 19.223}, "sites": [["Y", "6c", 0, 0, 0.2429], ["Y", "18h", 0.1483, 0.8517, 0.0793], ["C", "3a", 0, 0, 0], ["Se", "9e", 0.5, 0, 0], ["S", "3b", 0, 0, 0.5], ["S", "9d", 0.5, 0, 0.5]]}}, "notes_on_the_results": {"notes": ["Through its 3 Se and 3 S, Y1 shares edges with 12 Y, and corners with 6 Y (Y–S/Se–Y 180°). Through its 1 C, 2 Se and 3 S, Y2 shares edges with 12 Y, and corners with 6 Y (Y–C/S/Se–Y 180°).", "No lower state came from starting with parallel spins."]}, "run_times": {"relaxation_and_ground_state": ["The learned potential PET-MAD, first guess at the structure, which DFT may not use (16 atoms): 9 s on 4 vCPUs (AMD EPYC).", "r²SCAN single point, 4 runs (16 atoms): from 15 s (98 k-points, light settings) to 26 s (98 k-points, spin-polarised, light settings) on 4 vCPUs (AMD EPYC), summing to 79 s.", "r²SCAN single point (16 atoms, 9×9×9 k-mesh): 19 s on 16 vCPUs (AMD EPYC).", "r²SCAN relaxation (16 atoms, 5×5×5 k-mesh, 5 steps): 24 s on 16 vCPUs (AMD EPYC).", "r²SCAN single point with band energies (16 atoms, 5×5×5 k-mesh, bands at 91 k-points): 16 s on 16 vCPUs (AMD EPYC).", "Together these used 22 vCPU-minutes."]}}